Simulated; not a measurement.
{"title": "The residual resistivity of CoSi (B20) with N between the sites, 3.1 for each 100 of all its sites", "composition, at.%": {"Co": 48.5, "Si": 48.5, "N": 3.0}, "the perfect crystal": "CoSi (B20), P2_13 (198)", "series": ["The residual resistivity of CoSi (B20) with N between the sites", "The residual resistivity of CoSi (B20) with defects, about 3 for each 100 of all the crystal's sites", "The residual resistivity of conductors with N between the sites, about 3 for each 100 of all the crystal's sites"], "method": "The Kubo–Greenwood formula, summed by our own script on the levels and velocities of plane-wave PAW DFT in VASP 6.6.1, in PBEsol, r²SCAN and LDA, all on structures that PBEsol relaxed at 520 eV on 2×2×2 k-points. Each method has one self-consistent run on each cell, on 8 other inequivalent k-points, at 400 eV, with a Gaussian smearing of 0.1 eV and the PBE PAW datasets N, Si and Co. The moments are collinear and began parallel, but were free to turn over, and no other magnetic order was tried. Each spin's resistivity is fitted alone, and the two are combined in parallel, as if no spin flipped. PBEsol comes first, since r²SCAN tends to overestimate metals' moments. Since weak moments are easily lost, each run's charge first settled without spin, and moments of 0.8 μB on each Co then had 20 steps of plain mixing, before Pulay's. The atoms' relaxation lacked that care, and may have had smaller moments or none. The perfect crystal was run without spin. A periodic cell conducts perfectly by itself, so each one's conductivity, as a mean over directions, was summed with an added scattering rate η of 0.1 to 0.5 eV (a Lorentzian's half width), and fitted to 1/(ρ + aη) + cη. The result is the cells' mean ρ, and the extrapolation is our own. The atoms are at rest, so it leaves out phonons, as well as grain boundaries, surfaces, spin–orbit coupling and localisation beyond the cell.", "structures found by": "Three supercells of different shapes each had 96 Co and 96 Si sites. In each, 6 N atoms were put at random, but at least 2.45 Å apart, on images of one place. That place is the lowest that the learned potential PET-MAD found for a lone one, by relaxing it from 8 holes and points between neighbours. Each cell was shaken and relaxed on PET-MAD, and PBEsol then relaxed its atoms and its cell. The disorder is frozen in, and wasn't annealed. We didn't calculate whether the crystal would hold so much, or would hold it in this form, so a real film may instead have other defects, clusters or a second phase.", "our tests": "We compared about 680 of our results with about 3 defects for each 100 sites, in PBEsol, with the dilute limit by another method and program, which they needn't match exactly. In hosts with ample carriers, about 530 defects with no spin gave a median of 0.99 times that limit, with four fifths between 0.78 and 1.22 times, and all between 0.3 and 2.5. Another 70 weak scatterers, whose limit is under 5 µΩ·cm, gave 0.8 to 2.3 times, and 34 that were run with spin 0.2 to 1.9. In semimetals and other hosts with few carriers, 46 gave 0.1 to 3.3 times. That leaves out the cases that we call unresolved and ten whose guests lay in another place, and no larger amount was compared. The functionals share these errors, so their spread is no bound on them.", "lab check": "This method narrowly passed its lab check on crystals. r²SCAN (or PBEsol, for three with moments) was off by a factor of 1.32 on average, where our limit for passing is 1.35, against the measured residual resistivities of 21 crystals with 2 to 26% of vacancies or solutes. It gave 0.6 to 1.3 times the measured value, but 3.5 times for one nitride whose perfect crystal is unstable. It put in the right order all ten pairs that differ only in amount, and whose measured values differ by over 20%. None had interstitials or exchanged atoms, and none was of NiAl, TiN, Ru, Mo, Rh or Ir.", "doubts": ["Its moments began parallel, and its electrons' spins never flip. Unaligned moments or spin–orbit coupling could raise the value. r²SCAN tends to overestimate metals' moments.", "Some of these results are doubtful; see the notes after them."], "the methods' range, as % of their mean": 14, "each element's rough share of the states at the Fermi level within the atoms' spheres, in PBEsol, %": {"Co": 93, "Si": 5, "N": 2}, "the first cell": {"vectors, Å": [[-0.036, -8.862, -8.903], [0.02, -8.834, 8.875], [-13.286, -0.012, -0.042]], "atoms, Å": [["N", -8.27, -9.6, -4.5], ["N", -11.18, -5.05, -3.06], ["N", -11.92, -8.18, 1.94], ["N", -4.53, -10.47, -1.47], ["N", -8.89, -10.42, 2.92], ["N", -8.58, -10.26, 7.36], ["Si", -5.06, -9.53, 3.75], ["Si", -5.9, -12.57, 1.48], ["Si", -8.0, -11.89, 2.88], ["Si", -7.35, -10.39, 0.66], ["Si", -5.11, -5.12, -0.71], ["Si", -5.99, -8.16, -2.97], ["Si", -8.18, -7.28, -1.5], ["Si", -7.3, -5.9, -3.76], ["Si", -5.08, -5.12, 3.73], ["Si", -5.93, -8.07, 1.58], ["Si", -8.13, -7.31, 2.93], ["Si", -7.32, -5.95, 0.69], ["Si", -5.1, -13.96, -0.74], ["Si", -5.84, -8.1, 5.92], ["Si", -8.13, -16.14, -1.53], ["Si", -7.3, -5.95, 5.14], ["Si", -5.03, -0.7, -0.69], ["Si", -5.93, -3.71, -2.91], ["Si", -8.17, -3.09, -1.49], ["Si", -7.24, -10.31, 5.13], ["Si", -5.16, -9.53, -5.24], ["Si", -5.93, -3.75, 1.5], ["Si", -8.15, -2.96, 2.86], ["Si", -7.3, -1.51, 0.68], ["Si", -5.35, -9.4, -0.42], ["Si", -5.92, -12.7, -3.0], ["Si", -8.23, -11.77, -1.54], ["Si", -7.3, -10.67, -3.61], ["Si", -5.11, -5.13, -5.16], ["Si", -5.95, -8.14, -7.42], ["Si", -8.17, -7.31, -6.04], ["Si", -7.32, -14.78, 0.65], ["Si", -0.69, -9.57, 3.75], ["Si", -1.52, -12.6, 1.5], ["Si", -3.71, -11.76, 2.9], ["Si", -2.9, -10.36, 0.72], ["Si", -0.81, -5.13, -0.66], ["Si", -1.58, -8.16, -2.97], ["Si", -3.78, -7.36, -1.56], ["Si", -2.95, -5.96, -3.77], ["Si", -0.72, -5.07, 3.75], ["Si", -1.56, -8.14, 1.5], ["Si", -3.7, -7.32, 2.92], ["Si", -2.93, -5.94, 0.7], ["Si", -0.69, -14.0, -0.73], ["Si", -1.49, -8.15, 5.96], ["Si", -3.72, -16.18, -1.55], ["Si", -2.86, -5.95, 5.12], ["Si", -0.72, -0.7, -0.69], ["Si", -1.58, -3.74, -2.91], ["Si", -3.74, -2.92, -1.53], ["Si", -2.88, -10.37, 5.12], ["Si", -0.75, -9.56, -5.17], ["Si", -1.56, -3.72, 1.53], ["Si", -3.73, -2.91, 2.9], ["Si", -2.9, -1.52, 0.69], ["Si", -0.76, -9.59, -0.8], ["Si", -1.51, -12.6, -2.96], ["Si", -3.6, -11.91, -1.57], ["Si", -2.92, -10.37, -3.83], ["Si", -0.75, -13.96, 3.7], ["Si", -1.56, -8.18, -7.4], ["Si", -3.76, -7.35, -6.0], ["Si", -2.9, -14.81, 0.67], ["Si", -9.78, -9.34, 3.91], ["Si", -10.4, -12.62, 1.41], ["Si", -12.63, -11.85, 2.86], ["Si", -11.87, -10.4, 0.53], ["Si", -9.57, -5.13, -0.67], ["Si", -10.46, -8.09, -2.97], ["Si", -12.65, -7.31, -1.63], ["Si", -12.03, -6.1, -4.11], ["Si", -9.52, -5.09, 3.71], ["Si", -10.25, -8.14, 1.51], ["Si", -12.63, -7.14, 3.1], ["Si", -11.84, -5.94, 0.7], ["Si", -9.55, -13.96, -0.73], ["Si", -10.36, -8.1, 6.01], ["Si", -12.61, -16.19, -1.58], ["Si", -11.72, -5.92, 5.15], ["Si", -9.77, -0.66, -0.51], ["Si", -10.25, -3.62, -2.93], ["Si", -12.69, -2.89, -1.51], ["Si", -11.83, -10.45, 5.1], ["Si", -9.77, -9.56, -5.32], ["Si", -10.4, -3.76, 1.5], ["Si", -12.62, -2.92, 2.88], ["Si", -11.83, -1.57, 0.66], ["Si", -9.63, -9.48, -0.8], ["Si", -10.39, -12.59, -2.98], ["Si", -12.62, -11.78, -1.62], ["Si", -11.81, -10.39, -3.82], ["Si", -9.51, -13.97, 3.64], ["Si", -10.4, -8.14, -7.39], ["Si", -12.66, -7.41, -6.12], ["Si", -11.78, -14.82, 0.6], ["Co", -8.19, -12.59, 0.65], ["Co", -7.18, -9.43, 2.83], ["Co", -5.06, -10.42, 1.6], ["Co", -5.94, -11.71, 3.78], ["Co", -8.26, -7.97, -3.71], ["Co", -7.24, -5.1, -1.56], ["Co", -5.09, -6.0, -2.89], ["Co", -6.0, -7.29, -0.67], ["Co", -8.19, -8.21, 0.62], ["Co", -7.26, -5.09, 2.84], ["Co", -5.06, -5.98, 1.57], ["Co", -5.96, -7.25, 3.8], ["Co", -8.15, -8.17, 5.12], ["Co", -7.29, -13.89, -1.6], ["Co", -5.04, -14.85, -2.91], ["Co", -5.94, -16.08, -0.65], ["Co", -8.16, -3.76, -3.79], ["Co", -7.04, -9.29, 7.31], ["Co", -5.01, -10.41, 5.99], ["Co", -5.97, -2.85, -0.65], ["Co", -8.19, -3.81, 0.65], ["Co", -7.25, -9.47, -6.16], ["Co", -5.04, -1.59, 1.55], ["Co", -6.01, -11.78, -5.17], ["Co", -8.23, -12.7, -3.84], ["Co", -7.34, -9.48, -1.6], ["Co", -5.2, -10.44, -3.15], ["Co", -6.01, -11.72, -0.75], ["Co", -8.2, -17.02, 0.6], ["Co", -7.24, -13.96, 2.82], ["Co", -5.06, -14.82, 1.54], ["Co", -6.02, -7.28, -5.13], ["Co", -3.75, -12.66, 0.62], ["Co", -2.84, -9.5, 2.88], ["Co", -0.67, -10.45, 1.54], ["Co", -1.57, -11.73, 3.77], ["Co", -3.82, -8.22, -3.84], ["Co", -2.9, -5.08, -1.59], ["Co", -0.74, -6.0, -2.89], ["Co", -1.66, -7.26, -0.69], ["Co", -3.78, -8.18, 0.68], ["Co", -2.87, -5.06, 2.88], ["Co", -0.71, -5.97, 1.59], ["Co", -1.53, -7.3, 3.78], ["Co", -3.72, -8.19, 5.07], ["Co", -2.82, -13.98, -1.61], ["Co", -0.61, -5.99, 6.0], ["Co", -1.57, -16.14, -0.68], ["Co", -3.79, -3.79, -3.8], ["Co", -2.83, -9.48, 7.29], ["Co", -0.67, -10.43, 6.02], ["Co", -1.62, -2.85, -0.64], ["Co", -3.78, -3.79, 0.64], ["Co", -2.89, -9.51, -6.06], ["Co", -0.68, -1.58, 1.57], ["Co", -1.6, -11.72, -5.12], ["Co", -3.77, -12.62, -3.8], ["Co", -2.83, -9.47, -1.66], ["Co", -0.67, -10.44, -2.93], ["Co", -1.56, -11.73, -0.66], ["Co", -3.79, -8.21, -8.25], ["Co", -2.87, -13.93, 2.84], ["Co", -0.66, -14.85, 1.53], ["Co", -1.61, -7.3, -5.14], ["Co", -12.67, -12.67, 0.55], ["Co", -11.79, -9.76, 2.87], ["Co", -9.68, -10.41, 1.26], ["Co", -10.39, -11.73, 3.68], ["Co", -12.7, -8.21, -3.87], ["Co", -11.93, -5.05, -1.4], ["Co", -9.46, -5.98, -2.87], ["Co", -10.48, -7.24, -0.69], ["Co", -12.87, -8.23, 0.38], ["Co", -11.72, -5.07, 2.85], ["Co", -9.5, -5.99, 1.55], ["Co", -10.31, -7.19, 3.89], ["Co", -12.62, -8.23, 5.07], ["Co", -11.72, -13.93, -1.62], ["Co", -9.48, -14.82, -2.87], ["Co", -10.42, -16.16, -0.7], ["Co", -12.72, -3.84, -3.79], ["Co", -11.74, -9.51, 7.27], ["Co", -9.61, -10.36, 5.83], ["Co", -10.56, -3.0, -0.66], ["Co", -12.72, -3.79, 0.65], ["Co", -11.83, -9.53, -6.12], ["Co", -9.52, -1.61, 1.53], ["Co", -10.49, -11.74, -5.16], ["Co", -12.65, -12.65, -3.86], ["Co", -11.76, -9.5, -1.7], ["Co", -9.55, -10.38, -2.92], ["Co", -10.46, -11.74, -0.75], ["Co", -12.66, -17.08, 0.56], ["Co", -11.73, -13.95, 2.74], ["Co", -9.5, -14.84, 1.48], ["Co", -10.42, -7.34, -5.2]]}, "notes_on_the_results": {"doubts": ["The perfect crystal should give zero, but gives 310 µΩ·cm in PBEsol, 370 µΩ·cm in r²SCAN and 290 µΩ·cm in LDA, as the fit can take low transitions between a crystal's own bands for scattering. So the method may not resolve this value, which could be much too high.", "The perfect crystal has few or slow carriers, which so few k-points sample poorly, so with few or weak defects the value may be off severalfold."]}, "run_times": ["relaxations with the learned potential PET-MAD, and not DFT, 5 runs (57 to 198 atoms): 34 to 169 s each on 4 vCPUs (AMD EPYC).", "PBEsol test for moments, in VASP, 4 runs (192 to 198 atoms): 1,101 to 1,951 s each on 32 vCPUs (AMD EPYC, Intel Xeon).", "PBEsol relaxation, in VASP, 5 runs (192 to 198 atoms): 610 to 6,010 s each on 32 vCPUs (AMD EPYC, Intel Xeon).", "r²SCAN single point with optical matrix elements, in VASP, 6 runs (192 to 198 atoms): 1,441 to 11,311 s each on 32 vCPUs (AMD EPYC).", "PBEsol single point with optical matrix elements, in VASP, 6 runs (192 to 198 atoms): 1,118 to 6,453 s each on 32 vCPUs (AMD EPYC, Intel Xeon).", "LDA single point with optical matrix elements, in VASP, 6 runs (192 to 198 atoms): 1,135 to 4,066 s each on 32 vCPUs (AMD EPYC, Intel Xeon)."]}